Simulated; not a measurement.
{"formula": "Ba3AuN", "space_group": "P2_1/m", "property": "Mössbauer parameters", "of": {"nucleus": "197Au"}, "method": {"name": "r²SCAN+rVV10", "program": "dft", "known_error": "Those of linear gold(I) were 11 to 38% too small, and those of square-planar gold(III) up to 1.9 mm/s off, most of all where the measured one is near zero."}, "notes": ["Spin–orbit coupling is left out, which can move the gradients at and beside Au. In our tests it moved some heavy elements' by next to nothing, and Bi's in Bi₂Se₃ by over half.", "The line was fitted to shifts from −1.47 to +2.45 mm/s, so one outside that range may be further off."], "caution": "The crystal's structure or ground state is in some doubt; see the notes after the results.", "structure": {"cell": {"a": 7.382, "b": 5.713, "c": 8.964, "beta": 106.31}, "sites": [["Ba", "2e", -0.0195, 0.25, 0.1196], ["Ba", "2e", 0.3436, 0.25, 0.825], ["Ba", "2e", 0.7542, 0.25, 0.6045], ["Au", "2e", 0.4573, 0.25, 0.2362], ["N", "2e", 0.0207, 0.25, 0.8439]], "relaxed_in": "r²SCAN+rVV10", "starting_structure": "a calculated one from the Alexandria database"}, "values": {"sites": {"Au": {"isomer_shift_mm_per_s": null, "quadrupole_splitting_mm_per_s": -2.09, "Vzz_1e21_V_per_m2": -19.7, "asymmetry": 0.08, "Vzz_axis": "at 63° to its shortest bond (to Ba)"}}}, "ground_state": {"method": "r²SCAN+rVV10", "program": "dft", "energy_above_hull_meV_per_atom": 88, "magnetic_order": "none", "kind_of_order_is_decided_in_this_method": false}, "notes_on_the_results": {"notes": ["The parameters are for atoms at rest. Velocities are for the γ ray of 77.3 keV. The splitting has the sign of eQVzz, for the ground level's tabulated quadrupole moment Q of +547 mb (Stone, IAEA, INDC(NDS)-0833, 2021).", "At Au the isomer shift comes out as +7.53 mm/s.", "By Löwdin's projections in the DFT code, Au's d orbitals hold 9.74 electrons, and dxy + dx²−y² − (dxz + dyz)/2 − dz² is 0.00, with z along the axis of Vzz. These counts move charge from anions to cations, so they compare only between sites with like neighbours, and to about 0.03 electron. A positive imbalance makes Vzz more positive, but uneven p orbitals, which aren't counted, often outweigh it.", "The isomer shift is against a source in Pt, from the density at the nucleus by a straight line that is fitted to the measured shifts of 12 sites. It misses those by nearly a fifth of their range, so the shift isn't given as a value.", "The remaining notes are on the crystal's structure and ground state.", "The crystal's relaxation moved far from the starting structure."]}, "run_times": {"this_property": ["r²SCAN+rVV10 single point with electric field gradients (10 atoms, 1,080 k-points): 35 s on 16 vCPUs (Intel Xeon).", "r²SCAN+rVV10 single point with electric field gradients on a coarser k-mesh as a check (10 atoms, 504 k-points): 70 s on 4 vCPUs (Intel Xeon).", "r²SCAN+rVV10 single point (10 atoms, 252 k-points): 22 s on 16 vCPUs (Intel Xeon).", "Together these used 20 vCPU-minutes."]}}